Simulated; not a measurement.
{"reaction": "CoCp(C2H4)(CO) → CoCp(C2H4) + CO", "what": "Loss of CO from carbonyl(cyclopentadienyl)(ethylene)cobalt as a neutral molecule, in the gas", "ligands": {"Cp": "cyclopentadienyl", "C2H4": "ethylene", "CO": "carbonyl"}, "about": "Each species is calculated as one uncharged molecule in vacuum, in its lowest form found, whatever its form in a real solid, liquid or vapour. Molecules are chosen to fill series, and some have never been made.", "series": ["Loss of CO from MCp(C2H4)(CO) as a neutral molecule, in the gas", "Loss of CO from CoCp(CO)Z (Z neutral) as a neutral molecule, in the gas"], "method": {"program": "The DFT code, in Gaussian basis sets, with all electrons and scalar relativity (X2C).", "structures": "Shapes, conformers and spins were searched with the learned potential OrbMol-v2. The lowest few of each spin were then relaxed in PBE0-D3(BJ), which also gave the harmonic vibrations. That used x2c-TZVPPall on C and H, and the energies' basis on other atoms.", "energies": "Single points on those structures, each with a search for lower electronic states, in x2c-TZVPPall (quadruple zeta from K on) with added diffuse functions, and with no counterpoise correction. Open shells are unrestricted, and so is a singlet where that lowers it. Each species has the spin that is lowest in ωB97M-V, which is the main method. ωB97M(2) is a double hybrid. Its second-order term can fail badly for a partly filled d shell, above all in the first row.", "CCSD(T)": "On restricted Hartree–Fock orbitals, in x2c-TZVPPall, plus MP2's change on going to x2c-QZVPPall with added diffuse functions. Hf to Hg instead have cc-pwCVTZ-PP and cc-pwCVQZ-PP, with core potentials. The valence is correlated, with any shells just under it, and the rest is frozen. It isn't extrapolated to a complete basis.", "thermal_terms": "An ideal gas at 1 bar, of rigid rotors with PBE0-D3(BJ)'s unscaled harmonic vibrations. The entropy of modes under about 100 cm⁻¹ is damped by Grimme's formula. Only one conformer counts, so entropies and free energies of floppy molecules are rough. All the methods share these terms, and the spin–orbit shift.", "charges_and_bond_orders": "Intrinsic charges and spin populations come from the DFT code's own form of intrinsic atomic orbitals, and bond orders are Wiberg–Mayer indices in similar orbitals.", "spin_orbit_coupling": "Only degenerate radicals' first-order lowering is counted, from their PBE0 orbitals, or for a free atom from the DFT code's built-in PBE atom."}, "check_against_measurements": "On 25 measured binding enthalpies of neutral ligands (mostly CO on transition metals, and amines and ethers on group 13), ωB97M-V is off by a mean of 13 kJ/mol (12%), and misses the marks that were set beforehand. Its changes between like molecules are 52% off, and 23 of the 27 clear ones have the right sign. The other methods' mean errors are PBE0-D3(BJ) 14% (a miss), r²SCAN-D4 17% (a miss), ωB97M(2) 27% (a miss), CCSD(T) 9.9% on 18. CCSD(T)'s leaves out 2 cases with a free Cu atom or opposed spins, withheld by a rule made after this check showed that such values can be far off.", "check_of_the_search": "Of 139 random reactions that were searched again, with 2.5 times the effort and other random starts, 0 of 263 species and 2 of 32 saddles came out over 4 kJ/mol lower. The largest fall in a barrier was 41 kJ/mol (13%). The reaction enthalpies moved by a mean of 0.1 kJ/mol (0.04%). That leaves out 1 whose repeat hadn't ended.", "doubts": ["Some of these results are doubtful; see the notes after them."], "products_less_reactants": {"enthalpy_at_298_K_kJ_per_mol": {"ωB97M-V": 86.5, "PBE0-D3(BJ)": 110.5, "r²SCAN-D4": 177.2, "ωB97M(2)": 291.9, "CCSD(T)": 160.9}, "agreement": "The 5 values agree on its sign. They span 205 kJ/mol, or 237% of ωB97M-V's.", "its_parts_kJ_per_mol": {"ωB97M-V electronic energy": 95.8, "spin–orbit shift": 0.0, "PBE0-D3(BJ) zero-point energy": -13.8, "heating to 298 K": 4.5}, "PBE0-D3(BJ)_entropy_at_298_K_J_per_mol_K": 175, "ωB97M-V_Gibbs_energy_at_1_bar_kJ_per_mol": {"298 K": 34, "500 K": -1, "700 K": -36}, "D3(BJ)_dispersion's_part_of_PBE0's_value_kJ_per_mol": 11.7}, "the_broken_bond_in_PBE0-D3(BJ)": {"ligand": "CO", "distances_Å": {"Co–C": 1.72}, "bond_order": 0.97, "relaxed_force_constant_N_per_m": 337, "ligand's_intrinsic_charge_e": -0.12, "ligand's_Bader_charge_e": -0.19, "electronic_energy_to_part_the_unrelaxed_fragments_kJ_per_mol": 152, "their_relaxation_afterwards_kJ_per_mol": {"the rest": -30, "the ligand": -2}}, "repeat_with_ωB97M-V's_structures": {"reaction": {"enthalpy_at_298_K_kJ_per_mol": {"ωB97M-V": 84.7, "PBE0-D3(BJ)": 108.4, "r²SCAN-D4": 172.9, "ωB97M(2)": 284.5}, "change_from_the_first_kJ_per_mol": {"ωB97M-V electronic energy": -0.1, "zero-point energy": -2.3}}}, "ceilings_on_the_rate": {"method": "A rough ceiling, as no path was searched: the equilibrium constant, times the rate at which the two products would rejoin if every collision of hard spheres 5 Å across did so, and at most kT/h. A barrier to rejoining, a change of spin or the need to line up makes the real rate lower, perhaps by powers of ten. It's the forward rate alone, in the high-pressure limit, so a small molecule at a reactor's pressure can be far slower, and a surface far faster. The rates aren't checked against measurements, and an error of 10 kJ/mol changes one 8-fold at 300 °C. The methods share their entropies, whose error can be tenfold too, and isn't in the spread.", "200 °C": {"log10_of_the_rate_per_s": {"ωB97M-V": 9.5, "PBE0-D3(BJ)": 6.9, "r²SCAN-D4": -0.5, "ωB97M(2)": -13.2, "CCSD(T)": 1.3}, "spread_across_methods_in_powers_of_ten": 22.7, "in_ωB97M-V": {"set_by": "the products' parting", "ΔH_kJ_per_mol": 86, "log10_of_the_prefactor_of_exp(−ΔH/RT)_per_s": 19.0}}, "300 °C": {"log10_of_the_rate_per_s": {"ωB97M-V": 11.1, "PBE0-D3(BJ)": 8.9, "r²SCAN-D4": 2.9, "ωB97M(2)": -7.6, "CCSD(T)": 4.3}, "spread_across_methods_in_powers_of_ten": 18.7, "in_ωB97M-V": {"set_by": "the products' parting", "ΔH_kJ_per_mol": 85, "log10_of_the_prefactor_of_exp(−ΔH/RT)_per_s": 18.9}}, "400 °C": {"log10_of_the_rate_per_s": {"ωB97M-V": 12.3, "PBE0-D3(BJ)": 10.4, "r²SCAN-D4": 5.2, "ωB97M(2)": -3.7, "CCSD(T)": 6.5}, "spread_across_methods_in_powers_of_ten": 15.9, "in_ωB97M-V": {"set_by": "the products' parting", "ΔH_kJ_per_mol": 85, "log10_of_the_prefactor_of_exp(−ΔH/RT)_per_s": 18.8}}}, "species": [{"species": "CoCp(C2H4)(CO)", "name": "carbonyl(cyclopentadienyl)(ethylene)cobalt", "formula": "C8H9CoO", "spin": "singlet", "spins_tried": ["singlet", "triplet"], "starts_relaxed": {"by the learned potential": 66, "by DFT, until clearly higher": 4}, "in_PBE0-D3(BJ)": {"bonds_to_the_centre": [{"ligand": "Cp", "count": 1, "binds": "by 5 of its 5 possible donor atoms", "distances_Å": {"Co–C": [2.062, 2.066, 2.066, 2.091, 2.091]}, "sum_of_those_bonds'_orders": 1.1, "ligand's_intrinsic_charge_e": -0.4}, {"ligand": "C2H4", "count": 1, "binds": "by 2 of its 2 possible donor atoms", "distances_Å": {"Co–C": [1.991, 1.991]}, "sum_of_those_bonds'_orders": 1.05, "ligand's_intrinsic_charge_e": -0.24}, {"ligand": "CO", "count": 1, "distances_Å": {"Co–C": 1.72}, "bond_order": 0.97, "relaxed_force_constant_N_per_m": 337, "ligand's_intrinsic_charge_e": -0.12}], "angles_degrees": {"C–Co–C2H4": [93], "C–Co–Cp": [132], "C2H4–Co–Cp": [135]}, "centre's_charge_e": {"intrinsic": 0.77, "Bader": 0.64}, "dipole_moment_D": 1.68, "highest_filled_level_eV": -5.96, "orbital_gap_eV": 5.29, "zero_point_energy_kJ_per_mol": 389.5, "entropy_at_298_K_J_per_mol_K": 398, "strongest_harmonic_infrared_bands_[cm⁻¹,km/mol]": [[554, 40], [597, 35], [832, 60], [1230, 42], [2097, 905]], "atoms_Å": "Co 0.000 0.000 0.000; C 1.652 -0.283 1.251; C 0.568 -1.117 1.638; C 0.261 -1.996 0.565; C 1.112 -1.666 -0.507; C 1.975 -0.602 -0.081; H 2.108 0.488 1.852; H 0.062 -1.087 2.590; H -0.515 -2.745 0.557; H 1.116 -2.127 -1.482; H 2.735 -0.131 -0.683; C -1.038 1.416 0.939; C -1.885 0.372 0.522; H -0.719 1.475 1.974; H -1.051 2.369 0.426; H -2.557 0.514 -0.316; H -2.219 -0.374 1.235; C -0.192 0.766 -1.528; O -0.329 1.282 -2.539"}}, {"species": "CoCp(C2H4)", "name": "(cyclopentadienyl)(ethylene)cobalt", "formula": "C7H9Co", "spin": "triplet", "⟨S²⟩_in_ωB97M-V": 2.057, "spins_tried": ["singlet", "triplet"], "electronic_energies_of_other_low_spins_over_this_one_kJ_per_mol": {"broken-symmetry singlet (a mixture of spins, with ⟨S²⟩ = 0.89 in ωB97M-V)": {"ωB97M-V": 56.0, "PBE0-D3(BJ)": 52.2, "r²SCAN-D4": 42.2, "ωB97M(2)": 16.5}}, "starts_relaxed": {"by the learned potential": 54, "by DFT, until clearly higher": 2}, "in_PBE0-D3(BJ)": {"bonds_to_the_centre": [{"ligand": "Cp", "count": 1, "binds": "by 5 of its 5 possible donor atoms", "distances_Å": {"Co–C": [2.136, 2.193, 2.193, 2.303, 2.303]}, "sum_of_those_bonds'_orders": 0.75, "ligand's_intrinsic_charge_e": -0.68}, {"ligand": "C2H4", "count": 1, "binds": "by 2 of its 2 possible donor atoms", "distances_Å": {"Co–C": [1.984, 1.984]}, "sum_of_those_bonds'_orders": 1.04, "ligand's_intrinsic_charge_e": -0.32}], "angles_degrees": {"C2H4–Co–Cp": [149]}, "centre's_charge_e": {"intrinsic": 1.0, "Bader": 0.76}, "centre's_intrinsic_spin_population": 2.05, "dipole_moment_D": 1.01, "highest_filled_level_eV": -5.91, "orbital_gap_eV": 4.95, "zero_point_energy_kJ_per_mol": 362.3, "entropy_at_298_K_J_per_mol_K": 376, "strongest_harmonic_infrared_bands_[cm⁻¹,km/mol]": [[702, 17], [870, 78], [922, 39], [1029, 38], [1228, 88]], "atoms_Å": "Co 0.000 0.000 0.000; C 1.117 -1.343 -1.325; C 0.122 -0.783 -2.162; C 0.312 0.614 -2.197; C 1.426 0.929 -1.382; C 1.940 -0.285 -0.848; H 1.250 -2.393 -1.115; H -0.660 -1.330 -2.665; H -0.299 1.325 -2.732; H 1.836 1.915 -1.223; H 2.823 -0.390 -0.237; C -1.541 0.941 0.822; C -1.731 -0.449 0.859; H -2.072 1.562 0.111; H -1.192 1.459 1.713; H -1.529 -0.996 1.777; H -2.414 -0.941 0.175"}}, {"species": "CO", "name": "carbon monoxide", "formula": "CO", "smiles": "[C-]#[O+]", "spin": "singlet"}], "notes_on_the_results": {"doubts": ["ωB97M-V's reaction energy is 74 kJ/mol below CCSD(T)'s 170 (both electronic), so the main value is unsure.", "The reaction energy by ωB97M(2) lies 115 kJ/mol outside the range of ωB97M-V, PBE0-D3(BJ) and r²SCAN-D4. Either side may be wrong, as where one determinant describes a species badly.", "CCSD(T) is unsure for CoCp(C2H4)(CO), whose T1 diagnostic is 0.043."]}, "run_times": ["search over shapes, conformers and spins, with the learned potential OrbMol-v2, 3 runs (2 to 19 atoms): 11 to 360 s each on 4 vCPUs (AMD EPYC, Intel Xeon).", "PBE0-D3(BJ) relaxations and vibrations, in the DFT code, 2 runs (17 to 19 atoms): 954 to 1,223 s each on 8 vCPUs (AMD EPYC).", "single points in four functionals, with PBE0's charges and bond orders, in the DFT code, 5 runs (17 to 19 atoms): 393 to 1,132 s each on 8 vCPUs (AMD EPYC).", "PBE0-D3(BJ) relaxations and vibrations, in the DFT code (2 atoms): 6 s on 4 vCPUs (AMD EPYC).", "single points in four functionals, with PBE0's charges and bond orders, in the DFT code, 2 runs (2 atoms): 9 to 10 s each on 4 vCPUs (AMD EPYC).", "CCSD(T) in a triple-zeta basis, and MP2 in a quadruple-zeta one, in the DFT code, 2 runs (17 to 19 atoms): 854 to 2,238 s each on 32 vCPUs (AMD EPYC, Intel Xeon).", "CCSD(T) in a triple-zeta basis, and MP2 in a quadruple-zeta one, in the DFT code, in which at least one calculation stopped for want of memory (17 atoms): 597 s on 16 vCPUs (AMD EPYC).", "CCSD(T) in a triple-zeta basis, and MP2 in a quadruple-zeta one, in the DFT code (2 atoms): 3 s on 4 vCPUs (AMD EPYC).", "PBE0-D3(BJ) single points of the two unrelaxed fragments, in the DFT code (17 atoms): 30 s on 4 vCPUs (AMD EPYC).", "ωB97M-V relaxation and vibrations, in the DFT code, 2 runs (17 to 19 atoms): 321 to 376 s each on 16 vCPUs (AMD EPYC, Intel Xeon).", "ωB97M-V relaxation and vibrations, in the DFT code (2 atoms): 14 s on 4 vCPUs (AMD EPYC)."]}